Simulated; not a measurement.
{"material": "A free film of hexagonal (P-3m1) La2O3 with (0001) faces, 4 layers of cations thick, in a 2×2 cell, at its crystal's own lattice, with 3 × (H2O taken up) on each face of the cell", "series": ["A free film of hexagonal (P-3m1) La2O3 with (0001) faces, 4 layers of cations thick, in a 2×2 cell, at its crystal's own lattice, with n × (H2O taken up) on each face of the cell. What changes is the number n.", "A free film of hexagonal (P-3m1) La2O3 with (0001) faces, 4 layers of cations thick, in a 2×2 cell, at its crystal's own lattice, with both faces ended alike. What changes is the ending."], "method": "Plane-wave PAW DFT in VASP 6.6.1, with static nuclei and a 600 eV cutoff, on a neutral periodic film of La16O30H12 with 14 Å of vacuum and a dipole correction. It was cut from the crystal's r²SCAN+rVV10 structure (indexed on a cell of 3.927, 3.927 and 6.079 Å at 90.0°, 90.0° and 120.0°), with a face of 7.855 × 7.855 Å at 60.0°. Energies are on a 1×2 k-mesh that is shifted off Γ. Levels are on a 2×2 one with Γ, which can miss a band's edge, and so are HSE06's energies, as differences from r²SCAN+rVV10's. One-shot HSE06 is HSE06's energy and levels on r²SCAN+rVV10's orbitals, without self-consistency. There is no vibrational energy, substrate or electrode. The learned potential PET-MAD, with an electrostatic term of ours, relaxed 1494 arrangements of a face on 1 cut of the crystal, with the inside held, and then 96 whole films. With its steps, r²SCAN+rVV10 relaxed 3 structures, and this is the lowest. The others ended +0.00 and +0.30 eV from it. No larger cell was searched, and no other phase unless the film fell into it. Its cations were cut only as they can be in the face's smallest cell. Every atom was free, with no symmetry. The other functionals' values are single points on that structure and on its crystal's. By our own marks, a film keeps its phase if at most a twentieth of its middle layers' bonds break, as few are new, and as vectors they lie within 0.35 Å of the crystal's on average. A bond that moves by over 1.2 Å counts as broken.", "known_errors": ["r²SCAN+rVV10's adsorption energies of water, with no vibrations, against 10 heats measured on oxides' powders: 39% off on average (our mark is 25%), and 10 are too large in size; the changes between them are 59% off (mark 50%), and 26 of 33 go the right way. This missed our marks.", "r²SCAN+rVV10's adsorption energies of water and ammonia, with no vibrations, against 6 from thermal desorption off single faces of TiO2 and MgO: 24% off on average (our mark is 25%), and 5 are too large in size; the changes between them are 40% off (mark 50%), and 6 of 6 go the right way. This met our marks.", "r²SCAN+rVV10's surface energies with water, against 7 measured on powders: 62% off on average (our mark is 25%), and 0 are too large in size; the changes between them are 92% off (mark 50%), and 13 of 17 go the right way. This missed our marks.", "The crystals' ionisation energies in HSE06, one-shot or self-consistent, against 9 from photoemission on oxides and GaN: 7% off on average (our mark is 10%), and 3 are too large in size; the changes between them are 71% off (mark 50%), and 24 of 27 go the right way. This missed our marks.", "A search with twice the effort, from another seed, found a lower form, by over 0.02 J/m², in 3 of 34 films with an ending or moved ions that keep their phase. The largest gain was 0.09 J/m², or 8% of their mean surface energy.", "The records give the forms so found, but a film with no such start may have missed as much.", "With hydrogen on the faces, the levels depend on which of several nearly tied arrangements is lowest. In 33 of our first 94 watered films with several forms, those within 0.1 eV of each other differed by over 0.5 eV in the vacuum's step, and by up to 1.9 eV, or 30% of an ionisation energy.", "In PBEsol, Quantum ESPRESSO's energies for each area differ from VASP's by 1.1% on average, in 82 of our bare films.", "On average over the 28 of our bare La2O3 films that had both, one-shot HSE06 differs from self-consistent HSE06 by 0.1% in the energy for each area, +0.13 eV (+2.4%) in the ionisation energy and +0.15 eV (+3.5%) in the gap."], "doubts": ["Some of these results are doubtful; see the notes after them."], "thickness_at_the_crystal's_density_nm": 1.22, "r²SCAN+rVV10_phase": "Of the 80 bonds that its middle has as cut, it has broken 6, and it has made 0 new. As vectors they lie 0.41 Å from the crystal's. The coordination there is 6.3. So it has left its phase, as it was cut. Of the compound's crystals that we calculated, each turned and strained to fit, the nearest to its middle is hexagonal (P-3m1), with the atoms a root-mean-square 0.52 Å off. That is no close fit.", "energies": {"about": "The film's energy over that of its crystal and the gases, for the area of its two faces, so it's their mean. The cell takes up 6 H2O, as free molecules at 0 K.", "excess_energy_J_per_m2": {"r²SCAN+rVV10": -0.439, "r²SCAN": -0.501, "PBEsol": -0.413, "LDA": -0.589, "one-shot HSE06": -0.434}, "the_compound's_usual_phase": "hexagonal (P-3m1)", "the_film's_energy_over_that_phase's_crystal_and_the_gases_meV_per_cation": {"r²SCAN+rVV10": -182.8, "r²SCAN": -209.0, "PBEsol": -172.2, "LDA": -245.6, "one-shot HSE06": -181.1}, "coverage": "5.61 × (H2O taken up) per nm²", "energy_of_the_change_from_the_bare_film_eV": {"for": "each (H2O taken up)", "r²SCAN+rVV10": -1.57, "r²SCAN": -1.437, "PBEsol": -1.342, "LDA": -1.729, "one-shot HSE06": -1.286, "methods_agree_on_the_sign": "yes"}}, "r²SCAN+rVV10_stress": {"about": "The film's stress beyond its crystal's, as the mean of its two faces. It's positive where a face would shrink, and x is along the cell's first axis.", "excess_stress_N_per_m": {"xx": 0.09, "yy": 0.09, "xy": 0.0}}, "levels_eV": {"the_top's_vacuum_over_the_bottom's": {"r²SCAN+rVV10": 0.0, "r²SCAN": 0.0, "PBEsol": 0.0, "LDA": 0.0}, "about_the_edges": "Against the vacuum beside each face. The film's own edges are its last filled and first empty levels, wherever in the film they lie.", "the_film's_own_edges": {"r²SCAN+rVV10": {"top": {"ionisation_energy": 4.46, "electron_affinity": 0.8}, "bottom": {"ionisation_energy": 4.46, "electron_affinity": 0.8}, "gap": 3.66}, "one-shot HSE06": {"top": {"ionisation_energy": 5.19, "electron_affinity": 0.83}, "bottom": {"ionisation_energy": 5.18, "electron_affinity": 0.83}, "gap": 4.35}}}, "r²SCAN+rVV10_structure": {"about": "Coordinations are Hoppe's effective ones, with their weighted bond lengths. An anion's charge is Bader's, with its hydrogens'. A face's anions are those down to 1.2 Å under its outer layer of cations.", "space_group_within_0.05_A": "P-3", "its_cut_leaves_two_like_faces": true, "the_crystal": {"coordination": 6.0, "bond_A": 2.45, "bader_charge_e": 2.08, "anions": ["8 O on 4 cations at 2.38 Å, -1.36 e", "4 O on 6 cations at 2.71 Å, -1.43 e"]}, "layers_of_cations_from_the_top": {"coordination": [6.3, 6.3, 6.3, 6.3], "bond_A": [2.501, 2.442, 2.442, 2.5], "bader_charge_e": [2.14, 2.11, 2.11, 2.14]}, "spacings_between_them_A": [3.393, 3.138, 3.393], "their_changes_from_the_crystal's_percent": [13.8, 1.3, 13.8], "each_face's_anions_and_any_foreign_ones_inside": {"top": ["1 O on 3 cations at 2.33 Å, -1.34 e", "3 O on 4 cations at 2.47 Å, -1.36 e", "3 OH on 3 cations at 2.65 Å, -0.79 e"], "bottom": ["1 O on 3 cations at 2.33 Å, -1.34 e", "3 O on 4 cations at 2.47 Å, -1.36 e", "3 OH on 3 cations at 2.65 Å, -0.79 e"], "inside": ["6 OH on 4 cations at 2.71 Å, -0.78 e"]}, "cell_A": [[7.855, 0.0, 0.0], [3.927, 6.803, 0.0], [0.0, 0.0, 28.2]], "fractional_positions": {"H": "0.9544 0.6010 0.7510; 0.9456 0.9514 0.7510; 0.6040 0.9427 0.7510; 0.0021 0.4514 0.6251; 0.0477 0.9991 0.6251; 0.4540 0.0450 0.6251; 0.9548 0.9972 0.3750; 0.0005 0.5454 0.3750; 0.5483 0.9523 0.3749; 0.0573 0.0455 0.2492; 0.0485 0.3953 0.2491; 0.3990 0.0538 0.2490", "O": "0.9789 0.5456 0.7197; 0.9765 0.9760 0.7196; 0.5484 0.9737 0.7196; 0.5012 0.4985 0.7043; 0.8858 0.3170 0.6522; 0.2981 0.8831 0.6522; 0.3197 0.2954 0.6522; 0.9726 0.5752 0.6102; 0.9532 0.9701 0.6102; 0.5776 0.9506 0.6101; 0.5013 0.4984 0.6023; 0.1679 0.1652 0.5408; 0.1713 0.6700 0.5303; 0.6728 0.6570 0.5303; 0.6598 0.1685 0.5303; 0.8313 0.3270 0.4698; 0.3429 0.8284 0.4698; 0.3298 0.3400 0.4697; 0.8346 0.8319 0.4593; 0.5015 0.4986 0.3977; 0.0492 0.0262 0.3901; 0.0292 0.4220 0.3899; 0.4243 0.0463 0.3897; 0.7043 0.1137 0.3478; 0.1168 0.6795 0.3478; 0.6829 0.7015 0.3478; 0.5013 0.4983 0.2957; 0.0262 0.0209 0.2805; 0.0239 0.4510 0.2804; 0.4543 0.0230 0.2803", "La": "0.1679 0.1651 0.6970; 0.1925 0.6476 0.6690; 0.6608 0.1898 0.6690; 0.6504 0.6581 0.6690; 0.8216 0.3318 0.5581; 0.3478 0.8187 0.5581; 0.3347 0.3449 0.5581; 0.8346 0.8318 0.5483; 0.1680 0.1651 0.4518; 0.6550 0.1783 0.4419; 0.1810 0.6653 0.4419; 0.6681 0.6521 0.4419; 0.3418 0.8071 0.3311; 0.8100 0.3493 0.3311; 0.3522 0.3387 0.3310; 0.8347 0.8316 0.3030"}}, "notes_on_the_results": {"doubts": ["This film has left the phase that it was cut from, so its values are those of what it became, and its energy for each area isn't that phase's surface energy. ", "It left that phase in PET-MAD's search, and r²SCAN+rVV10 has no result from a start that had it, so the phase may yet survive in DFT."]}, "run_times": ["a crystal's r²SCAN+rVV10 relaxation in VASP, with steps from PET-MAD (5 atoms): 461 s on 8 vCPUs (AMD EPYC).", "a search of the faces with the learned potential PET-MAD, 5 runs (10 to 58 atoms): 46 to 1,200 s each on 16 vCPUs (AMD EPYC, Intel Xeon).", "a film's r²SCAN+rVV10 relaxation in VASP, with steps from PET-MAD (10 atoms): 362 s on 8 vCPUs (AMD EPYC).", "a film's r²SCAN+rVV10 relaxation in VASP, with steps from PET-MAD, 3 runs (58 atoms): 1,241 to 2,224 s each on 16 vCPUs (AMD EPYC, Intel Xeon).", "relaxations with the learned potential PET-MAD (58 atoms): 70 s on 8 vCPUs (AMD EPYC).", "a film's single points in VASP, in r²SCAN+rVV10, r²SCAN, PBEsol and the LDA, with Bader's charges by critic2 (58 atoms): 1,459 s on 16 vCPUs (AMD EPYC).", "a film's one-shot HSE06 single point in VASP, after one in r²SCAN+rVV10 (58 atoms): 1,484 s on 16 vCPUs (AMD EPYC).", "a crystal's single points in VASP, in r²SCAN+rVV10, r²SCAN, PBEsol and the LDA, with Bader's charges by critic2, 3 runs (5 to 20 atoms): 153 to 705 s each on 8 vCPUs (AMD EPYC).", "a crystal's one-shot HSE06 single point in VASP, after one in r²SCAN+rVV10 (20 atoms): 252 s on 16 vCPUs (AMD EPYC).", "a crystal's one-shot HSE06 single point in VASP, after one in r²SCAN+rVV10, 2 runs (5 atoms): 136 to 155 s each on 8 vCPUs (AMD EPYC).", "a film's single points in VASP, in r²SCAN+rVV10, r²SCAN, PBEsol and the LDA, with Bader's charges by critic2 (10 atoms): 293 s on 8 vCPUs (AMD EPYC).", "a film's one-shot HSE06 single point in VASP, after one in r²SCAN+rVV10 (10 atoms): 175 s on 8 vCPUs (AMD EPYC).", "a film's HSE06 single point in VASP, after one in r²SCAN+rVV10 (10 atoms): 1,427 s on 16 vCPUs (AMD EPYC).", "a crystal's HSE06 single point in VASP, after one in r²SCAN+rVV10 (5 atoms): 2,116 s on 16 vCPUs (AMD EPYC).", "a molecule's r²SCAN+rVV10 relaxation in VASP, and its single points in the other functionals (3 atoms): 457 s on 16 vCPUs (AMD EPYC)."]}